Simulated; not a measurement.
{"formula": "Ca3(BH4)3(BO3)", "space_group": "Cmc2_1", "property": "phonon spectrum", "method": {"name": "harmonic phonons by finite displacements in r²SCAN", "program": "The DFT code for the forces and phonopy 4.13 for the interpolation, with our own scripts for the force constants and sums", "known_error": "In our tests of r²SCAN on insulators without moments, the highest optical frequency at Γ, without any longitudinal shift, was typically 1.3% from the measured one (91 crystals) and the entropy at 298 K 1.2% (62), with nine in ten within about 6 and 4%, but one soft polar mode was 30% too low."}, "notes": ["The force constants are from frozen waves at 6 distinct wavevectors, on a superlattice that is at least 11 Å across.", "The LO–TO splitting is from Born charges and ε∞ found by perturbation theory with r²SCAN.", "The optical frequencies at Γ are without the shift of the longitudinal modes.", "The sums over the modes are given whether or not the crystal survives to each temperature, and leave out anharmonicity and thermal expansion.", "An instability between the calculated wavevectors could be missed, as could a weak one to a uniform strain.", "The Debye temperature is that of a Debye spectrum with the same mean frequency, and can lie far from the usual one, which rests on the sound waves.", "The dispersion's lines are in the reciprocal axes of the conventional cell, and run from Γ up to the wave that doubles the primitive cell. A point with * is interpolated, which is least sure for the lowest branches, and can make a real mode imaginary. At ζ = 0 the longitudinal modes have their shift for that direction. Only the lowest and the highest modes are listed, and … stands for the rest.", "Wavevectors q are in the reciprocal axes of the conventional cell.", "The remaining notes are on the crystal's structure and ground state.", "The gap in r²SCAN is typically 20 to 30% too narrow, by our tests."], "values": {"has_imaginary_modes": false, "highest_frequency_cm-1": 2496, "optical_frequencies_at_gamma_cm-1": [71, 71, 95, 98, 117, 130, 132, 143, 151, 153, 154, 163, 166, 168, 169, 176, 188, 191, 200, 202, 208, 212, 212, 222, 224, 232, 236, 255, 256, 256, 263, 264, 269, 270, 278, 286, 288, 299, 299, 303, 309, 317, 325, 333, 335, 336, 351, 351, 359, 368, 370, 374, 386, 412, 414, 418, 420, 463, 463, 489, 489, 498, 500, 608, 612, 613, 614, 767, 773, 930, 932, 1083, 1084, 1084, 1084, 1088, 1088, 1148, 1148, 1153, 1153, 1155, 1155, 1161, 1162, 1170, 1172, 1186, 1196, 1214, 1214, 1223, 1223, 1231, 1232, 1269, 1278, 1278, 1295, 1329, 1331, 1334, 1336, 1338, 1339, 2362, 2363, 2364, 2364, 2372, 2374, 2401, 2402, 2406, 2412, 2422, 2423, 2446, 2447, 2454, 2455, 2455, 2457, 2461, 2471, 2474, 2475, 2491, 2495], "highest_longitudinal_frequency_at_gamma_cm-1": 2496, "frequencies_at_zone_boundary_cm-1": {"q = (0, 0, 1/2)": [46, 46, 48, 48, 91, 91, 106, 106, 125, 125, 145, 145, 153, 153, 169, 169, 172, 172, 179, 179, 184, 184, 207, 207, 221, 221, 230, 230, 241, 241, 252, 252, 260, 260, 264, 264, 275, 275, 294, 294, 297, 297, 311, 311, 327, 327, 328, 328, 351, 351, 367, 367, 380, 380, 381, 381, 413, 413, 421, 421, 463, 463, 489, 489, 500, 500, 611, 611, 613, 613, 773, 773, 931, 931, 1084, 1084, 1084, 1084, 1088, 1088, 1149, 1149, 1150, 1150, 1159, 1159, 1160, 1160, 1171, 1171, 1195, 1195, 1214, 1214, 1223, 1223, 1231, 1231, 1278, 1278, 1293, 1293, 1330, 1330, 1335, 1335, 1339, 1339, 2363, 2363, 2364, 2364, 2373, 2373, 2402, 2402, 2412, 2412, 2422, 2422, 2446, 2446, 2455, 2455, 2459, 2459, 2469, 2469, 2474, 2474, 2495, 2495], "q = (1, 0, 0)": [59, 66, 83, 89, 112, 114, 123, 135, 139, 143, 146, 150, 165, 165, 176, 180, 184, 190, 193, 194, 197, 203, 213, 215, 219, 233, 233, 234, 236, 243, 248, 256, 256, 264, 265, 266, 273, 285, 288, 292, 297, 301, 306, 314, 324, 328, 332, 334, 348, 352, 359, 362, 372, 373, 378, 384, 404, 409, 427, 430, 456, 460, 477, 484, 508, 508, 603, 604, 604, 612, 769, 772, 934, 935, 1081, 1081, 1086, 1087, 1089, 1090, 1148, 1150, 1153, 1155, 1157, 1160, 1164, 1165, 1175, 1178, 1181, 1185, 1217, 1218, 1221, 1221, 1230, 1231, 1277, 1290, 1295, 1305, 1332, 1334, 1335, 1336, 1336, 1337, 2364, 2365, 2365, 2366, 2370, 2371, 2403, 2403, 2408, 2410, 2425, 2428, 2448, 2451, 2451, 2452, 2454, 2459, 2466, 2471, 2474, 2477, 2492, 2494], "q = (1, 0, 1/2)": [68, 68, 89, 89, 92, 92, 145, 145, 149, 149, 160, 160, 163, 163, 168, 168, 182, 182, 194, 194, 205, 205, 208, 208, 226, 226, 227, 227, 245, 245, 249, 249, 260, 260, 260, 260, 284, 284, 286, 286, 302, 302, 313, 313, 321, 321, 330, 330, 355, 355, 361, 361, 372, 372, 381, 381, 406, 406, 429, 429, 458, 458, 481, 481, 508, 508, 604, 604, 607, 607, 770, 770, 935, 935, 1081, 1081, 1086, 1086, 1089, 1089, 1149, 1149, 1154, 1154, 1158, 1158, 1164, 1164, 1177, 1177, 1183, 1183, 1218, 1218, 1221, 1221, 1230, 1230, 1283, 1283, 1300, 1300, 1332, 1332, 1336, 1336, 1336, 1336, 2365, 2365, 2365, 2365, 2371, 2371, 2403, 2403, 2409, 2409, 2427, 2427, 2449, 2449, 2452, 2452, 2457, 2457, 2469, 2469, 2476, 2476, 2493, 2493], "q = (1/2, 1/2, 0)": [72, 72, 91, 99, 103, 109, 115, 129, 136, 142, 143, 152, 155, 156, 164, 166, 179, 180, 190, 190, 199, 200, 208, 212, 223, 226, 229, 232, 241, 244, 249, 261, 265, 267, 268, 270, 274, 278, 290, 293, 296, 303, 309, 318, 322, 322, 327, 332, 346, 351, 352, 360, 366, 373, 380, 382, 407, 407, 421, 422, 460, 461, 484, 486, 501, 502, 604, 609, 612, 614, 769, 774, 932, 934, 1083, 1083, 1085, 1085, 1088, 1088, 1148, 1150, 1152, 1154, 1157, 1159, 1159, 1170, 1176, 1176, 1184, 1185, 1218, 1218, 1220, 1221, 1230, 1231, 1272, 1283, 1294, 1310, 1331, 1332, 1335, 1336, 1337, 1338, 2362, 2363, 2366, 2367, 2371, 2372, 2404, 2404, 2407, 2410, 2424, 2425, 2449, 2450, 2453, 2455, 2457, 2457, 2466, 2472, 2474, 2477, 2490, 2493], "q = (1/2, 1/2, 1/2)": [80, 80, 92, 92, 112, 112, 119, 119, 137, 137, 144, 144, 162, 162, 172, 172, 173, 173, 184, 184, 205, 205, 215, 215, 224, 224, 230, 230, 240, 240, 249, 249, 260, 260, 269, 269, 279, 279, 290, 290, 302, 302, 309, 309, 327, 327, 330, 330, 348, 348, 360, 360, 371, 371, 380, 380, 407, 407, 422, 422, 460, 460, 485, 485, 502, 502, 607, 607, 612, 612, 771, 771, 933, 933, 1083, 1083, 1085, 1085, 1088, 1088, 1150, 1150, 1152, 1152, 1158, 1158, 1165, 1165, 1177, 1177, 1184, 1184, 1218, 1218, 1220, 1220, 1231, 1231, 1279, 1279, 1301, 1301, 1331, 1331, 1336, 1336, 1337, 1337, 2363, 2363, 2367, 2367, 2372, 2372, 2404, 2404, 2409, 2409, 2424, 2424, 2450, 2450, 2454, 2454, 2457, 2457, 2469, 2469, 2475, 2475, 2492, 2492]}, "dispersion_cm-1": {"(ζ, 0, 0)": {"ζ = 0": [0, 0, 0, 71, 71, 95, 98, 117, 131, 132, 143, 151, 154, 161, 163, 166, 168, "…", 2471, 2473, 2481, 2491, 2495], "ζ = 1/2*": [61, 65, 75, 90, 93, 98, 121, 123, 134, 137, 150, 155, 162, 162, 165, "…", 2472, 2475, 2479, 2492, 2492], "ζ = 1": [59, 66, 83, 89, 112, 114, 123, 135, 139, 143, 146, 150, 165, 165, 176, "…", 2471, 2474, 2477, 2492, 2494]}, "(0, ζ, 0)": {"ζ = 0": [0, 0, 0, 71, 71, 95, 100, 117, 130, 132, 143, 151, 153, 159, 163, 168, 169, "…", 2471, 2473, 2475, 2491, 2496], "ζ = 1/2*": [58, 69, 79, 91, 100, 103, 112, 123, 136, 139, 149, 156, 157, 160, 166, "…", 2470, 2472, 2475, 2491, 2495], "ζ = 1": [59, 66, 83, 89, 112, 114, 123, 135, 139, 143, 146, 150, 165, 165, 176, "…", 2471, 2474, 2477, 2492, 2494]}, "(0, 0, ζ)": {"ζ = 0": [0, 0, 0, 71, 71, 95, 98, 117, 130, 132, 144, 151, 153, 154, 165, 166, 168, "…", 2471, 2473, 2475, 2495, 2495], "ζ = 1/4*": [24, 25, 49, 64, 64, 98, 98, 119, 129, 135, 136, 147, 152, 157, 167, "…", 2470, 2474, 2475, 2495, 2495], "ζ = 1/2": [46, 46, 48, 48, 91, 91, 106, 106, 125, 125, 145, 145, 153, 153, 169, 169, 172, 172, 179, 179, 184, 184, 207, 207, 221, 221, 230, 230, 241, 241, "…", 2455, 2455, 2459, 2459, 2469, 2469, 2474, 2474, 2495, 2495]}}, "density_of_states": {"bin_width_cm-1": 200, "percent_of_modes": [16, 27, 8, 5, 2, 14, 12, 0, 0, 0, 0, 5, 14]}, "mean_frequency_cm-1": 930, "mean_frequency_by_element_cm-1": {"Ca": 183, "H": 1319, "B": 661, "O": 475}, "debye_temperature_of_the_mean_frequency_K": 1784, "widest_gap_cm-1": 1023, "branch_groups": [{"branches": 60, "range_cm-1": [0, 430], "kinetic_energy_percent": {"Ca": 30, "H": 28, "B": 25, "O": 18}}, {"branches": 2, "range_cm-1": [456, 464], "kinetic_energy_percent": {"H": 97}}, {"branches": 2, "range_cm-1": [477, 490], "kinetic_energy_percent": {"H": 97}}, {"branches": 2, "range_cm-1": [498, 508], "kinetic_energy_percent": {"H": 96}}, {"branches": 4, "range_cm-1": [603, 616], "kinetic_energy_percent": {"O": 91}}, {"branches": 2, "range_cm-1": [767, 779], "kinetic_energy_percent": {"B": 78, "O": 22}}, {"branches": 2, "range_cm-1": [930, 935], "kinetic_energy_percent": {"O": 99}}, {"branches": 6, "range_cm-1": [1081, 1090], "kinetic_energy_percent": {"H": 86, "B": 14}}, {"branches": 12, "range_cm-1": [1147, 1196], "kinetic_energy_percent": {"H": 85, "B": 15}}, {"branches": 4, "range_cm-1": [1214, 1224], "kinetic_energy_percent": {"H": 99}}, {"branches": 2, "range_cm-1": [1230, 1232], "kinetic_energy_percent": {"H": 99}}, {"branches": 4, "range_cm-1": [1269, 1315], "kinetic_energy_percent": {"B": 73, "O": 26}}, {"branches": 6, "range_cm-1": [1329, 1339], "kinetic_energy_percent": {"H": 99}}, {"branches": 6, "range_cm-1": [2362, 2374], "kinetic_energy_percent": {"H": 97}}, {"branches": 4, "range_cm-1": [2401, 2413], "kinetic_energy_percent": {"H": 92}}, {"branches": 2, "range_cm-1": [2422, 2430], "kinetic_energy_percent": {"H": 93}}, {"branches": 10, "range_cm-1": [2446, 2481], "kinetic_energy_percent": {"H": 91}}, {"branches": 2, "range_cm-1": [2490, 2496], "kinetic_energy_percent": {"H": 91}}], "zero_point_energy_meV_per_atom": 172.9, "vibrational_free_energy_meV_per_atom": {"50 K": 173, "100 K": 172, "200 K": 166, "298 K": 156, "600 K": 102, "1000 K": -11}, "vibrational_entropy_J_per_K_mol_atoms": {"50 K": 0.6, "100 K": 2.8, "200 K": 7.8, "298 K": 12.0, "600 K": 22.1, "1000 K": 31.7}, "isochoric_heat_capacity_J_per_K_mol_atoms": {"50 K": 1.6, "100 K": 4.9, "200 K": 9.5, "298 K": 12.0, "600 K": 17.0, "1000 K": 20.5}, "isochoric_specific_heat_at_298_K_J_per_g_K": 1.18, "mean_on_site_force_constant_N_per_m": {"Ca": 101, "H": 144, "B": 540, "O": 308}, "rms_displacement_along_one_axis_at_298_K_Å": {"Ca": 0.111, "H": 0.198, "B": 0.115, "O": 0.101}, "rms_displacement_along_one_axis_at_0_K_Å": {"Ca": 0.055, "H": 0.155, "B": 0.072, "O": 0.06}, "rms_displacement_by_axis_at_298_K_Å": {"Ca": {"a": 0.109, "b": 0.119, "c": 0.105}, "H": {"a": 0.196, "b": 0.201, "c": 0.199}, "B": {"a": 0.115, "b": 0.115, "c": 0.116}, "O": {"a": 0.097, "b": 0.103, "c": 0.102}}}, "structure": {"cell": {"a": 8.937, "b": 7.999, "c": 11.748}, "sites": [["Ca", "4a", 0, 0.0793, 0], ["Ca", "8b", 0.2318, 0.2217, 0.2684], ["H", "4a", 0, 0.3508, 0.7928], ["H", "4a", 0, 0.4105, 0.3339], ["H", "8b", 0.1088, 0.4879, 0.1932], ["H", "8b", 0.1245, 0.2405, 0.4523], ["H", "8b", 0.1623, 0.3356, 0.979], ["H", "8b", 0.1799, 0.1238, 0.5945], ["H", "8b", 0.2442, 0.3575, 0.5643], ["B", "4a", 0, -0.001, 0.7758], ["B", "4a", 0, 0.4931, 0.754], ["B", "8b", 0.2235, 0.2213, 0.5216], ["O", "4a", 0, 0.1233, 0.1932], ["O", "8b", 0.1329, 0.0485, 0.8241]], "relaxed_in": "r²SCAN", "starting_structure": "a calculated one from the Materials Project"}, "ground_state": {"method": "r²SCAN", "program": "dft", "energy_above_hull_meV_per_atom": 0, "magnetic_order": "none"}, "notes_on_the_results": {"notes": ["The zone's boundary is listed only where a wave doubles the cell. The softest mode there has 58% of its kinetic energy on Ca, 21% on O and 17% on B, and moves the atoms mostly along b."]}, "run_times": {"this_property": ["r²SCAN single point (44 atoms, 32 k-points): 35 s on 4 vCPUs (AMD EPYC).", "r²SCAN single point, 313 runs: from 6 s (44 atoms, 32 k-points) to 26 s (88 atoms, 16 k-points) on 16 vCPUs (AMD EPYC), summing to 81 min.", "r²SCAN DFPT permittivity and Born charges with their ground state (44 atoms, 32 k-points, further k-points of its own for the field's response): 20 s on 16 vCPUs (AMD EPYC).", "phonopy, phonon spectrum and thermal properties from given force constants (44 atoms): 10 s on 4 vCPUs (AMD EPYC).", "phonopy, phonon density of states from given force constants (44 atoms): 4 s on 4 vCPUs (AMD EPYC).", "phonopy, phonon dispersion from given force constants (44 atoms): 2 s on 4 vCPUs (AMD EPYC).", "Together these used 22 vCPU-hours."]}}